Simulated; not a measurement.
{"formula": "TbVO4", "space_group": "I4_1/amd", "property": "the elastic constants, and the bulk, shear and Young's moduli", "method": {"name": "small strains, starting from the crystal as relaxed in rev-vdW-DF2", "program": "VASP 6.6.1", "run_in": "rev-vdW-DF2", "as_run": ["VASP strained the relaxed crystal, in rev-vdW-DF2."], "in_general": "The cell is strained slightly along each independent direction, its atoms are relaxed, and the elastic constants are read from the stresses, in the ground state's own method and magnetic order. The moduli are Hill's means for a dense polycrystal at 0 K. They say how a perfect crystal gives at first, and nothing of when it yields or breaks. Our DFT code, VASP or ABINIT gives the forces and stresses, and our own scripts fit the constants to them. Outside our DFT code they also relax the atoms, and they correct VASP's stress for its cutoff.", "caveats": ["Our PAW files hold the 4f electrons of Tb in the core, as those of a trivalent ion, so its 4f moments and levels are left out unless a method treats that shell by name."]}, "notes": ["VASP strained the relaxed crystal, in rev-vdW-DF2."], "caution": "Some of these results are doubtful; see the notes after them.", "structure": {"origin_choice": 2, "cell": {"a": 7.172, "c": 6.304}, "sites": [["Tb", "4a", 0, 0.75, 0.125], ["V", "4b", 0, 0.25, 0.375], ["O", "16h", 0, 0.066, 0.2011]], "relaxed_in": "rev-vdW-DF2", "starting_structure": "a measured one from the Crystallography Open Database"}, "values": {"bulk_modulus_in_GPa": 136, "shear_modulus_in_GPa": 50, "Young's_modulus_in_GPa": 134}, "notes_on_the_results": {"notes": ["Elastic constants in GPa (atoms relaxed under strains of about 1%, x along a and y in the plane of a and b): C₁₁ = 251, C₁₂ = 47.7, C₁₃ = 83.6, C₃₃ = 309, C₄₄ = 45.6, C₆₆ = 16.0.", "A polycrystal, by Hill's mean: bulk modulus 136 GPa, shear modulus 50.3 GPa, Young's modulus 134 GPa, Poisson's ratio 0.34. The crystal is so anisotropic that the mean is only a rough guide, since Reuss's and Voigt's bounds put the shear modulus between 39.4 and 61.1 GPa."]}, "run_times": {"this_calculation": ["The learned potential PET-OMat, finite-difference Hessian to precondition DFT's relaxation, 4 runs (12 atoms): 10 to 12 s each on 4 vCPUs (AMD EPYC), summing to 43 s.", "VASP, rev-vdW-DF2 relaxation in a fixed cell for the elastic constants, 4 runs (12 atoms, 5×5×5 k-mesh): from 3.3 min to 5.0 min (both of those: 3 steps) on 16 vCPUs, summing to 17 min.", "Together these used 4.6 vCPU-hours."]}}